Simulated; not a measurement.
{"formula": "Ag2AuF", "space_group": "P4/mmm", "property": "optical response and colour of a metal", "method": {"name": "r²SCAN", "program": "dft", "known_error": "In our tests on 21 metals, its reflectance near 633 nm missed the measured one by 4 percentage points in the median, but by 19 to 28 in copper, TiN and AuAl₂, and in an earlier test by 38 in VN."}, "notes": ["The spectrum is that of independent particles, without local fields or spin–orbit coupling. The free electrons' damping isn't calculated, but taken as 0.1 eV. The transitions between bands are smeared by 0.1 eV, and their lifetimes, which would smooth peaks and dips, are left out.", "A reflectance is a flat surface's at normal incidence, and the colour is that of its mirror reflection in daylight. They and ε are means over polarisations. The film is free-standing and has that mean ε, and the sunlight is AM1.5G. The sphere is far smaller than the wavelength, and a value for a range is a mean over photon energy.", "r²SCAN puts the filled d bands of Ag and Au too high, so any transitions from them begin too low, in a true metal by some tenths of an eV.", "The lowest plasmon is taken as the first energy at which ε₁ rises through zero with an ε₂ under 2, or under 5 if that zero is sharp."], "values": {"unscreened_plasma_energy_of_free_electrons_eV": 5.52, "least_unscreened_plasma_energy_over_polarisations_eV": 2.86, "polarisation_of_plasmon_and_onset": "across c", "lowest_plasmon_eV": null, "interband_onset_eV": 0.61, "reflectance_percent": {"450 nm": 33, "550 nm": 60, "633 nm": 69, "650 nm": 69}, "permittivity_at_633_nm": {"ε1": 0.96, "ε2": 1.9}, "interband_ε2": {"0.5 eV": 0.02, "0.75 eV": 7.4, "1 eV": 12, "1.25 eV": 8.1, "1.5 eV": 3.8, "2 eV": 1.8, "3 eV": 6.1, "5 eV": 4.4}, "colour_CIELAB": {"L*": 80, "a*": 6, "b*": 28, "C*": 28}, "sunlight_absorbed_by_an_opaque_piece_percent": 40, "daylight_through_a_10_nm_film_percent": 55, "width_of_hyperbolic_range_eV": 1.3, "absorption_of_a_small_sphere_in_water_um2_per_um3": {"400 to 700 nm": 37, "700 to 1350 nm": 2.6}, "mean_interband_ε2_from_800_to_2500_nm": 7.2}, "structure": {"cell": {"a": 2.893, "c": 7.295}, "sites": [["Ag", "2g", 0, 0, 0.2818], ["Au", "1c", 0.5, 0.5, 0], ["F", "1d", 0.5, 0.5, 0.5]], "relaxed_in": "r²SCAN", "starting_structure": "a calculated one from the Alexandria database"}, "ground_state": {"method": "r²SCAN", "program": "dft", "energy_above_hull_meV_per_atom": 2, "magnetic_order": "none"}, "notes_on_the_results": {"notes": ["The free electrons' plasma energy is 5.52 eV (6.5 across c and 2.9 along c). The plasmon is given for light polarised across c, where the crystal conducts best. That polarisation's ε₁ first rises through zero at 2.97 eV, but with an ε₂ of 3.9 that is too damped to count as a plasmon. With such a loss a zero counts only if its width is under a fifth of its energy, and this one's width is more than that energy. That polarisation has no plasmon up to 24 eV. By axis, the lowest plasmons are: none under 8 eV (a zero at 2.97 eV is too damped) across c and 0.86 eV along c.", "Up to 8 eV, the mean ε₂ of the transitions between bands has local peaks of 14 at 0.9 eV and 7.5 at 2.4 eV. For light polarised across c, the ε₂ of the transitions between bands first reaches 1 at 0.61 eV.", "At 633 nm, by axis, ε is −7.8 + 2.3i across c and 19 + 1.2i along c. Depending on the polarisation, it reflects 84% across c and 39% along c, a contrast of 45 points.", "Between 0.5 and 5 eV, a small sphere of it in water absorbs with its most prominent peak at 2.23 eV, where its cross-section for each volume is 93 μm² per μm³ and ε is −3.5 + 1.7i for the polarisation that absorbs most. The sphere's plasmon needs ε₁ near −3.5 and a small ε₂.", "From 0.91 eV to 2.21 eV the crystal is hyperbolic: ε₁ is negative for one polarisation and positive for another, and in both larger in size than ε₂. The loss matters least at 1.84 eV, where ε is −10 + 2.8i across c and 15 + 0.37i along c. Its lower end is set by the positive ε₁, and just beyond it ε is 1.1 + 1.1i along c. Its upper end is set by the positive ε₁, and just beyond it ε is 19 + 20i along c."]}, "run_times": {"this_property": ["r²SCAN single point with independent-particle optics (4 atoms, 968 k-points, 484-point k-mesh for the optics, 53 bands, k·p interpolation between the k-points): 25 s on 4 vCPUs (AMD EPYC)."]}}